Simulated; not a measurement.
{"step": "cyclo[CCHCHCHCH]* → CHCHCHCCH*", "face": "HfN(100)", "about": "Part of a network of reactions for the thermal atomic layer deposition of HfN on itself. The slab was cut from the crystal at rev-vdW-DF2's lattice (a = 4.529 Å), and is 6.9 Å thick, with its lowest 50% of atoms held and Hf and N outermost. In rev-vdW-DF2 it had the lowest surface energy of 6 endings with the film's own formula, of 6 low-index faces that aren't polar, each in its smallest cell. In rev-vdW-DF2's tests of this slab with Cl, CO and an adatom, a finer k-mesh than the energies' moved an energy of adsorption by up to 0.02 eV (1.1%), a wider cell (where the site was the same) by 0.01 eV (0.6%), and more held layers by 0.07 eV (3.0%), where the percentages are of those energies' mean size. Its low work function can bring the program's warning of density in the vacuum, but 7.5 Å more vacuum moved the energies of NH₃, NH₂ and Br by at most 0.001 eV (0.1% of their binding). Vibrations are taken on a rigid slab, so by the reduced mass the stretch of a bond to one of its N, other than H's, can be a quarter or more too low.", "method": "Plane-wave PAW DFT in our DFT code. rev-vdW-DF2 made the structures and vibrations, from starts that learned potentials proposed, and r²SCAN+rVV10, optB88-vdW and RPBE are single points on those structures. optB88-vdW is close kin to rev-vdW-DF2, so their agreement shows little, and RPBE has no dispersion, so it binds large fragments too weakly. A star marks what is adsorbed. Each fragment is alone in its cell on a clean face, where a film that grows is crowded and rough. Energies are electronic, with no zero-point energy unless they say so. The slab is Hf40N40, with its lowest 40 atoms held, in a cell of 1.03 nm² by 25 Å, with a dipole correction. Its k-mesh is 2×2 shifted for structures and 3×3 for energies, which are extrapolated from a Gaussian smearing of 0.2 eV. Each energy had a search for lower electronic states. rev-vdW-DF2's also tested for a magnet, and the other methods have spin only where it found one. Wavenumbers are with the slab held still, so by the reduced mass the stretch of a bond to one of its atoms is too low, by up to about half where that atom is much the lighter. Reactants and products are each at their lowest found, and apart, from runs that aren't among those timed here. Atoms count as bonded within 1.22 times the sum of their covalent radii plus 0.1 Å, and hollows of different stacking aren't told apart.", "search": "The learned potential PET-MAD began 18 scans and 40 guesses with the bonds half made, and refined the lowest, which it also tried at 24 other places. Another learned potential climbed from 32 copies of the lowest tops. DFT tried 3 of the lowest paths, and a lower one may exist. Moves between sites and conformers are taken to be faster than the step. One calculator jumped between all these structures, which is the likely cause of any warning on its trajectory's energy.", "known_errors": ["Against 15 barriers of small molecules on Ru, Rh, Ir and NiAl, derived from measurements (three are those of functionals that match molecular beams, one of them RPBE), the mean absolute error was 0.41 eV (46% of the mean size) in rev-vdW-DF2, 0.50 (55%) in r²SCAN+rVV10, 0.35 (39%) in optB88-vdW and 0.16 (18%) in RPBE. On average rev-vdW-DF2 put the 7 from the gas 0.56 eV (77%) too low, the 5 splittings on the surface 0.29 eV (31%) too low and the 3 recombinations 0.28 eV (22%) too high. In rev-vdW-DF2, 29 differences between them of over 0.2 eV (0.87 on average) were 58% off, and 86% had the right sign. So rev-vdW-DF2 missed our pass mark (0.2 eV and 25%, with differences under 50% off and 85% right in sign). RPBE met it. Trends between faces are barely tested. No measured case had a halogen, a precursor or a large ligand, or was on Mo or a silicide.", "A random 162 steps were searched again on PET-MAD alone, about three times as hard and from another seed. In rev-vdW-DF2 its top was over 0.1 eV lower (about 14% of a typical barrier) in 24, and that much higher in 11. Only 10 of the lower ones were converged saddles that lead to the products, and those were at most 0.5 eV lower.", "As a test of the program alone, VASP made r²SCAN+rVV10 single points on the same structures for 1099 steps of smaller fragments without spin. Its barriers differed from our DFT code's by a mean 0.004 eV (0.6% of their mean size), and by at most 0.03."], "outcome": "The top is a saddle that was converged on DFT's forces, with a negative curvature along its mode. DFT relaxations from its two sides gave the structures before and after it. Those could stop at 0.05 eV/Å, so either may be a shelf and no true minimum.", "top_above_the_reactants_eV": {"rev-vdW-DF2": 1.93, "r²SCAN+rVV10": 1.88, "optB88-vdW": 1.87, "RPBE": 2.01, "range": "0.14 eV, 7% of their mean size (0.06 eV without RPBE)"}, "reaction_energy_eV": {"rev-vdW-DF2": 1.17, "r²SCAN+rVV10": 1.18, "optB88-vdW": 1.04, "RPBE": 0.91, "range": "0.27 eV, 25% of their mean size (0.14 eV without RPBE)", "signs": "agree"}, "rates": {"about": "By transition-state theory, at kT/h over the highest in free energy of the top and the two sides, with no tunnelling, diffusion or count of equivalent paths. Where two fragments meet, a constant is per site, and is to be multiplied by both coverages. The adsorbate's atoms vibrate harmonically on a rigid slab, with imaginary modes and those under 50 cm⁻¹ raised to that, which understates the entropy of what is loosely bound.", "°C": [200, 300, 400], "forward": {"rev-vdW-DF2_zero_point_change_to_the_top_eV": -0.14, "rev-vdW-DF2_prefactor_over_the_top_at_300_°C_per_s": "4.7e+12", "log10_rate_constant_per_s": {"rev-vdW-DF2": [-6.5, -3.1, -0.7], "r²SCAN+rVV10": [-5.9, -2.6, -0.3], "optB88-vdW": [-5.8, -2.5, -0.2], "RPBE": [-7.4, -3.8, -1.3], "range": [1.6, 1.3, 1.1], "range_without_RPBE": [0.7, 0.6, 0.5]}}, "backward": {"rev-vdW-DF2_zero_point_change_to_the_top_eV": -0.05, "rev-vdW-DF2_prefactor_over_the_top_at_300_°C_per_s": "1.2e+12", "log10_rate_constant_per_s": {"rev-vdW-DF2": [4.6, 5.9, 6.8], "r²SCAN+rVV10": [5.2, 6.4, 7.3], "optB88-vdW": [3.8, 5.2, 6.3], "RPBE": [0.9, 2.8, 4.2], "range": [4.3, 3.6, 3.1], "range_without_RPBE": [1.4, 1.2, 1.0]}}}, "in_rev-vdW-DF2": {"apart": {"cyclo[CCHCHCHCH]*": "C to 1 Hf (×3)", "CHCHCHCCH*": "C to 1 Hf (×3)"}, "along_the_path": {"before": {"eV_against_the_top_on_the_structures_mesh": -1.9, "parting_C2–C4_Å": 1.44, "bonded": "C to 1 Hf (×3)"}, "top": {"eV_against_the_top_on_the_structures_mesh": 0.0, "parting_C2–C4_Å": 2.31, "bonded": "C to 1 Hf (×3); C to 2 Hf (×2)"}, "after": {"eV_against_the_top_on_the_structures_mesh": -0.72, "parting_C2–C4_Å": 3.71, "bonded": "C to 1 Hf (×4); C to 2 Hf"}}, "at_the_top": {"bonds_to_the_slab_Å": {"C1–Hf(s)": [2.42], "C2–Hf(s)": [2.35, 2.46], "C4–Hf(s)": [2.38, 2.38], "C6–Hf(s)": [2.58], "C8–Hf(s)": [2.56]}, "own_bonds_Å": {"C1–C2": 1.37, "C2–H3": 1.1, "C4–H5": 1.11, "C4–C6": 1.41, "C6–H7": 1.1, "C1–C8": 1.4, "C6–C8": 1.47, "C8–H9": 1.1}, "bader_charge_e": -1.78, "bader_charges_e": {"C1": -0.34, "C2": -0.48, "H3": 0.02, "C4": -0.54, "H5": -0.01, "C6": -0.19, "H7": 0.01, "C8": -0.22, "H9": -0.01}, "work_function_eV": {"clean": 2.87, "with_it": 3.5}, "d_band_centre_of_the_bonded_atoms_when_clean_eV": 1.44, "largest_move_of_a_slab_atom_Å": 0.43, "wavenumbers_cm-1": "225i 98 171 215 268 301 394 492 519 549 603 646 682 741 785 916 946 1016 1041 1172 1241 1321 1411 2901 2923 2953 2980", "structure_Å": "C1 0.00 0.00 2.26; C2 1.26 -0.49 2.00; H3 1.63 -1.38 2.55; C4 2.23 1.61 2.00; H5 3.14 2.03 2.47; C6 0.99 2.19 2.38; H7 0.97 3.08 3.02; C8 -0.23 1.38 2.30; H9 -1.20 1.81 2.62; Hf(s) -0.17 -1.04 0.08; Hf(s) 2.73 0.07 0.25; Hf(s) 1.85 2.95 0.07; Hf(s) -1.15 1.97 -0.02"}}, "run_times": ["a search for a fragment's poses with the learned potential PET-MAD (89 atoms): 424 s on 16 vCPUs (AMD EPYC).", "a search for a step's saddles with the learned potential PET-MAD (89 atoms): 1,154 s on 16 vCPUs (AMD EPYC).", "rev-vdW-DF2 search for a saddle and its ends in our DFT code, with the learned potential PET-MAD choosing the steps (89 atoms): 2,999 s on 16 vCPUs (Intel Xeon).", "rev-vdW-DF2 relaxation of a slab in our DFT code (80 atoms): 41 s on 16 vCPUs (AMD EPYC).", "rev-vdW-DF2 single point on a slab in our DFT code, with a search for lower electronic states, 3 runs (80 to 89 atoms): 50 to 641 s each on 16 vCPUs (AMD EPYC, Intel Xeon).", "r²SCAN+rVV10 single point on a slab in our DFT code, with a search for lower electronic states, 2 runs (80 to 89 atoms): 185 to 621 s each on 16 vCPUs (AMD EPYC, Intel Xeon).", "optB88-vdW single point on a slab in our DFT code, with a search for lower electronic states, 2 runs (80 to 89 atoms): 68 to 112 s each on 16 vCPUs (AMD EPYC).", "RPBE single point on a slab in our DFT code, with a search for lower electronic states, 2 runs (80 to 89 atoms): 60 s each on 16 vCPUs (AMD EPYC).", "searches for saddles and their ends with a learned potential, and not DFT (89 atoms): 30 s on one shared H100.", "rev-vdW-DF2 force constants of an adsorbate by finite differences in our DFT code, 2 runs (89 atoms): 542 to 775 s each on 16 vCPUs (AMD EPYC)."]}